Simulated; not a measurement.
{"formula": "CuInSn4", "space_group": "C2/c", "property": "orbital make-up of the electronic states", "method": {"name": "r²SCAN, with Löwdin's projections of the states", "program": "our DFT code", "known_error": "In our tests on 61 crystals, our DFT code and VASP agreed within 0.05 eV on a centre and 1 point on a share nine times in ten, but another choice of orbitals often changes a share by 10 to 60% of itself, and typically moves a centre by 0.1 eV, or by 0.3 for an early metal's d and 0.7 for a metal's p."}, "notes": ["Our DFT code projects the states on free atoms' orbitals, made orthogonal by Löwdin's method, and our own script averages over energy, so counts and shares are approximate.", "A shell's centre is the mean energy of the middle 80% of its filled states, over all its element's atoms, and its marks are the means around their 10% and 90% points. Its count includes its share of the bonds, so a formally empty shell has one too.", "Energies are from the Fermi level, and states are counted down to −12 eV, or −17 for In 5s, In 5p, Sn 5s and Sn 5p. A shell may have gaps between its marks, so its centre is a mean and needn't be a level. Weight in a distant band can pull a mark far out, and the centre too.", "Densities of states are of both spins, and are converged to about 5%, except beside narrow peaks and in dips. Those at the Fermi level are averaged over about 0.1 eV, so beside a steep edge they take in its tail.", "The rest of the states lies in shells that aren't named, such as most elements' outer s, or in no orbital, as between the atoms. Most metals' empty p shells aren't projected on, so their neighbours' counts and shares take in part of that weight.", "These states are calculated without spin–orbit coupling, which would split In 5p and Sn 5p.", "The remaining notes are on the crystal's structure and ground state.", "r²SCAN puts grey tin, the reference for Sn, about 0.1 eV per atom too far below white tin, the metal (against the real difference in Mehl et al., arXiv:2010.07168). So a metal's formation energy can be about 0.1 eV too high for each Sn atom, as our fit to measured intermetallics also finds, with a wide scatter. That changes its energy above the hull only where elemental Sn is a competing phase."], "structure": {"cell": {"a": 10.227, "b": 10.817, "c": 5.401, "beta": 94.17}, "sites": [["Cu", "4e", 0, 0.0083, 0.25], ["In", "4e", 0, 0.4399, 0.25], ["Sn", "8f", 0.0997, 0.2053, 0.5319], ["Sn", "8f", 0.2262, 0.0938, 0.0411]], "relaxed_in": "r²SCAN", "starting_structure": "a calculated one from the Alexandria database"}, "values": {"filled_shells": {"Cu 3d": {"electrons_per_atom": 9.7, "centre_eV": -3.66, "lower_mark_eV": -4.6, "upper_mark_eV": -2.7}, "In 5s": {"electrons_per_atom": 1.3, "centre_eV": -4.99, "lower_mark_eV": -8.6, "upper_mark_eV": -1.1}, "In 5p": {"electrons_per_atom": 1.8, "centre_eV": -3.93, "lower_mark_eV": -8.8, "upper_mark_eV": -0.7}, "Sn 5s": {"electrons_per_atom": 1.7, "centre_eV": -6.71, "lower_mark_eV": -10.0, "upper_mark_eV": -1.8}, "Sn 5p": {"electrons_per_atom": 2.4, "centre_eV": -3.36, "lower_mark_eV": -8.3, "upper_mark_eV": -0.6}}, "states_at_the_fermi_level_per_eV_per_atom": 0.41, "mean_states_per_eV_per_atom_in_ranges_from_the_fermi_level": {"−1.5 to 0 eV": 0.42, "−0.3 to 0 eV": 0.42, "0 to 0.3 eV": 0.44, "0 to 1.5 eV": 0.47}, "shares_at_the_fermi_level_percent": {"Sn 5p": 61, "Sn 5s": 13, "In 5p": 13, "In 5s": 4, "Cu 3d": 3, "the rest": 6}, "states_at_the_fermi_level_per_eV_per_atom_of_its_element": {"Cu 3d": 0.085, "In 5s": 0.1, "In 5p": 0.31, "Sn 5s": 0.081, "Sn 5p": 0.37}}, "ground_state": {"method": "r²SCAN", "program": "our DFT code", "energy_above_hull_meV_per_atom": 164, "magnetic_order": "none"}, "notes_on_the_results": {"notes": ["Within 1.5 eV of the Fermi level the density of states, per eV and atom and averaged over about 0.1 eV, is highest (0.51) at +1.45 eV. Within 1.5 eV of the Fermi level it is lowest (0.38) at −0.70 eV."]}, "run_times": {"this_property": ["Our DFT code, r²SCAN single point with density of states (12 atoms, 175 k-points, 972-point k-mesh for the density of states): 68 s on 16 vCPUs (Intel Xeon)."]}}